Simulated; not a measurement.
{"formula": "KTaP2O6(P2O7)", "space_group": "P2_12_12_1", "property": "point defect", "of": {"defect": "Hf on Ta's site"}, "method": {"name": "r²SCAN supercell at one k-point, searched from several starting structures in PBEsol, corrected for its size, and set against HSE06's band edges", "program": "VASP 6.6.1, with our DFT code for the band edges and the permittivity, and pydefect 0.10.1 for the correction", "known_error": "Twenty-four acceptors' levels were 0.26 eV from measured ones on average, and mostly too deep; formation energies were 0.5 eV off for Schottky and Frenkel pairs, nearly all in halides, and a like calculation of neutral oxygen vacancies was 0.8 eV off."}, "notes": ["Charges from +1 to −1 were calculated, in a supercell of 152 atoms whose images lie 11.0 Å apart. There, at one mean-value k-point, away from Γ, VASP relaxed ten defect structures with PBEsol, and then, with r²SCAN, the best at each charge that the defect held. A relaxation stops, often at its first step in the second functional, once it is predicted to gain under 4 meV more in the first or 8 meV in the second, and that gain is counted. One that runs out of steps may have up to 50 meV left. The size correction (after Kumagai and Oba) uses a static permittivity of 6.5 to 8.0 by axis.", "The band edges are HSE06's, by our DFT code, 5.4 eV apart. Aligned by the mean electrostatic potential, HSE06's valence-band top lies 0.82 eV below r²SCAN's, and its conduction-band bottom 0.31 eV above r²SCAN's, whose gap is 4.29 eV with the supercell's settings. These values leave out spin–orbit coupling, which narrows the ground state's gap by 0.11 eV. Unless it is said below, a deep level stays put while those edges move, so its depth changes by that edge's shift.", "Only the nearest neighbours are listed, so longer bonds may be left out.", "The remaining notes are on the crystal's structure and ground state.", "In a wide-gap oxide of Ti, V, Nb, Ta, Mo or W, the gap in r²SCAN is typically 0 to 15% below the measured edge of absorption, by our tests.", "With spin–orbit coupling a gap in r²SCAN is usually too narrow, so it needn't be nearer the real one than the gap without."], "caution": "Some of these results are doubtful; see the notes after them.", "structure": {"cell": {"a": 7.072, "b": 8.453, "c": 17.972}, "sites": [["K", "4a", 0.2402, 0.2006, 0.024], ["Ta", "4a", 0.2273, 0.7812, 0.7906], ["P", "4a", 0.0587, 0.7868, 0.073], ["P", "4a", 0.0803, 0.3921, 0.5729], ["P", "4a", 0.0992, 0.8418, 0.3207], ["P", "4a", 0.0984, 0.4005, 0.8344], ["O", "4a", 0.0083, 0.2688, 0.5119], ["O", "4a", 0.0052, 0.8328, 0.8542], ["O", "4a", 0.042, 0.557, 0.5543], ["O", "4a", 0.0523, 0.8414, 0.4], ["O", "4a", 0.0683, 0.3005, 0.2317], ["O", "4a", 0.0833, 0.8321, 0.7022], ["O", "4a", 0.0989, 0.399, 0.9158], ["O", "4a", 0.1168, 0.2394, 0.3828], ["O", "4a", 0.1346, 0.563, 0.7976], ["O", "4a", 0.15, 0.9361, 0.0919], ["O", "4a", 0.185, 0.9974, 0.2905], ["O", "4a", 0.1978, 0.6384, 0.0787], ["O", "4a", 0.2436, 0.7075, 0.2961]], "relaxed_in": "r²SCAN", "starting_structure": "a calculated one from the Materials Project"}, "values": {"stable_charges": null, "transition_levels": null}, "ground_state": {"method": "r²SCAN", "program": "our DFT code", "energy_above_hull_meV_per_atom": 0, "magnetic_order": "none"}, "notes_on_the_results": {"notes": ["The defect's levels aren't settled, since at a charge of 0 and −1 a run didn't finish or didn't settle.", "The study goes on without counting those runs of the defect, so none of the numbers below is settled. As the Fermi level rises through the gap, the defect's charge goes from 0 to −1. (0/−1) lies 2.04 eV above the valence-band top and 3.40 eV below the conduction-band bottom: its hole traps itself on a single O (one with 2 K and 1 P neighbours). That comes from the closed shell's own orbital, counted from the band edge, which avoids the self-interaction that spreads such a carrier. This level moves with that edge, so HSE06's shift is no part of its depth.", "At a charge of −1, it has 6 O at 2.00 to 2.08 Å, where Ta had 6 O at 1.92 to 2.00 Å. At a charge of 0 the defect has the trapped hole. 76% of its orbital is on one O, with 17% on another O nearby. The first O's bond to P, of 1.46 Å, lengthens by 0.09 Å, and its 2 bonds to K, of 2.71 Å, lengthen by between 0.16 and 0.25 Å.", "Formation energy, not settled: 0.25 eV with the Fermi level in mid-gap (0.93 eV at the valence-band top and −2.46 eV at the conduction-band bottom), under the conditions of growth that favour the defect most, with chemical potentials, counted from the elements at 0 K, of −11.65 eV for Hf and −9.90 eV for Ta, in equilibrium with O₂ gas at 1000 K and 1 bar, solid K₂P₄O₁₁ from our own calculations and solid HfP₂O₇ from the Materials Project. Where the energy is below zero, the defect would form until it had moved the Fermi level.", "At a charge of 0 the defect can capture an electron from the conduction-band bottom, which frees 3.40 eV. Its luminescence isn't settled, since its levels aren't, so these numbers are only for information. The atoms then move, by 3.6 amu^½ Å in mass-weighted distance, and give 1.48 eV to phonons, so the emission peaks at 1.91 eV. Of that relaxation, 0.32 eV is the correction for the cell's size, mostly for the ions' polarisation beyond it. The motion and its forces are only those within the cell. By the forces that set off that motion, the phonons' mean energy is 93 meV, and so the Huang–Rhys factor is 16. That makes the band 0.87 eV wide at half its height in the cold, and 0.90 eV at 300 K. The two states' parabolas cross 0.62 eV up, which is the classical barrier to capture without light. Any error in HSE06's gap passes into these energies.", "At a charge of 0 and −1 at least one starting structure didn't settle, or rearranged the whole cell, and is left out. Where Hf has a partly filled d or f shell, its levels are less sure, since r²SCAN misplaces such a shell.", "The remaining notes are on the crystal's structure and ground state.", "The ground state's band edges weren't searched for again with spin–orbit coupling, so its gap with that may be too wide."]}, "run_times": {"this_property": ["Our DFT code, HSE06 single point with band energies (76 atoms, 9 k-points, bands at 1 k-point): 7.1 min on 32 vCPUs (AMD EPYC).", "Our DFT code, r²SCAN single point with band energies (76 atoms, 16 k-points, bands at 4 k-points): 94 s on 16 vCPUs (Intel Xeon).", "Our DFT code, r²SCAN DFPT Γ-point phonons, permittivity and Born charges with their ground state (76 atoms, 8 k-points, further k-points of its own for the field's response): 23 min on 16 vCPUs (Intel Xeon).", "pydefect, finite-size charge corrections, 18 runs: 2 to 3 s each on 4 vCPUs (Intel Xeon), summing to 44 s.", "Its runs, timed or not, include those on the perfect crystal, and any on an element, but not those behind its hull of competing phases."]}}